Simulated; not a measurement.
{"formula": "MgBr2·2H2O", "space_group": "C2/m", "property": "band gap", "method": {"name": "HSE06, without phonons or spin–orbit coupling, but for the values that name the coupling", "program": "dft", "known_error": "In our tests on crystals other than halides to which it gave 4 to 6 eV, HSE06 missed 14 measured band gaps by 0.4 eV on average, nearly always too narrow, and 28 edges of absorption by as much, either way."}, "values": {"band_gap_eV": 5.81, "gap_type": "direct", "valence_top_at": "Γ", "conduction_bottom_at": "Γ", "least_direct_gap_eV": 5.81, "band_gap_with_spin_orbit_eV": 5.73}, "structure": {"cell": {"a": 7.631, "b": 8.664, "c": 3.847, "beta": 98.45}, "sites": [["Mg", "2a", 0, 0, 0], ["O", "4g", 0, 0.2323, 0], ["H", "8j", 0.0793, 0.2993, 0.154], ["Br", "4i", 0.2496, 0, 0.556]], "relaxed_in": "r²SCAN+rVV10", "starting_structure": "a calculated one, made by putting other elements into a structure from the Materials Project or the Crystallography Open Database and relaxing it with the learned potential PET-OMat"}, "ground_state": {"method": "r²SCAN+rVV10", "program": "dft", "energy_above_hull_meV_per_atom": 0, "band_gap_eV": 5.14, "magnetic_order": "none"}, "notes_on_the_results": {"notes": ["The gap with spin–orbit coupling is HSE06's, less the 0.08 eV that the coupling takes from the gap in r²SCAN on this structure."]}, "run_times": {"this_property": ["HSE06 single point with band energies (9 atoms, 45 k-points, bands at 7 k-points): 7 s on 16 vCPUs (AMD EPYC).", "r²SCAN single point, 2 runs (9 atoms): 5 s (72 k-points) and 8 s (336 k-points) on 4 vCPUs (AMD EPYC).", "r²SCAN single point with band energies, 2 runs (9 atoms, 72 k-points): 5 s (bands at 5 k-points) and 6 s (bands at 132 k-points) on 4 vCPUs (AMD EPYC).", "r²SCAN+SOC single point with band energies (9 atoms, 72 k-points, with a search for the band edges over many further k-points): 5 s on 16 vCPUs (AMD EPYC).", "Together these used 4.8 vCPU-minutes.", "Of these, the runs added for a study of the band edges with spin–orbit coupling (methods run: r²SCAN, r²SCAN+SOC) used 2.9 vCPU-minutes.", "A calculation may also rest on runs that weren't added for it."]}}